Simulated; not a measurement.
{"formula": "C13H20O3", "space_group": "P-1", "property": "spin–orbit splittings at the band edges", "method": {"name": "r²SCAN with spin–orbit coupling", "program": "dft", "known_error": "In our tests on 11 semiconductors with no atom heavier than tellurium, r²SCAN's split-off energies were typically 5% under the measured ones (in Carrier and Wei, arXiv:cond-mat/0403409), while its gaps are usually too narrow, and its spin splittings have had only one test against measurement (Sakano et al., arXiv:1205.3005)."}, "notes": ["The bands, and so the gap, were made self-consistent with spin–orbit coupling, with no atom moved.", "The crystal has an inversion, which with time reversal keeps every level twofold, so no band's spins are split.", "Coordinates of k are in the reciprocal axes of the conventional cell.", "The remaining notes are on the crystal's structure and ground state.", "In a crystal of molecules, the gap in r²SCAN+rVV10 was typically 35 to 45% narrower than by G₀W₀ in our tests."], "values": {"r²SCAN_gap_without_the_coupling_eV": 3.8, "r²SCAN_gap_with_the_coupling_eV": 3.8, "valence_top_at": "Γ", "conduction_bottom_at": "zone-boundary point k = (0.5, 0, 0)", "valence_spin_splitting_meV": 0, "valence_spin_splitting_coefficient_α_eV_Å": 0, "conduction_spin_splitting_meV": 0, "conduction_spin_splitting_coefficient_α_eV_Å": 0}, "structure": {"cell": {"a": 5.889, "b": 9.604, "c": 10.702, "alpha": 108.33, "beta": 103.81, "gamma": 91.85}, "sites": [["C", "2i", 0.0104, 0.0633, 0.3686], ["C", "2i", 0.0424, 0.6743, 0.1201], ["C", "2i", 0.0653, 0.0964, 0.7236], ["C", "2i", 0.1044, 0.1531, 0.294], ["C", "2i", 0.136, 0.8277, 0.2218], ["C", "2i", 0.1885, 0.3125, 0.3784], ["C", "2i", 0.2273, 0.925, 0.1519], ["C", "2i", 0.2747, 0.4029, 0.3037], ["C", "2i", 0.3119, 0.0848, 0.2379], ["C", "2i", 0.3316, 0.8136, 0.3396], ["C", "2i", 0.4011, 0.1725, 0.16], ["C", "2i", 0.4335, 0.5791, 0.8318], ["C", "2i", 0.4796, 0.3336, 0.2478], ["H", "2i", 0.0342, 0.846, 0.795], ["H", "2i", 0.0349, 0.3921, 0.8311], ["H", "2i", 0.0919, 0.3199, 0.9674], ["H", "2i", 0.1298, 0.1626, 0.6697], ["H", "2i", 0.1369, 0.886, 0.5969], ["H", "2i", 0.1462, 0.0692, 0.4603], ["H", "2i", 0.1297, 0.4028, 0.2177], ["H", "2i", 0.183, 0.6185, 0.082], ["H", "2i", 0.2113, 0.1004, 0.811], ["H", "2i", 0.2578, 0.7515, 0.3934], ["H", "2i", 0.2608, 0.1666, 0.07], ["H", "2i", 0.2733, 0.5627, 0.5863], ["H", "2i", 0.2923, 0.6322, 0.8716], ["H", "2i", 0.3334, 0.5164, 0.3714], ["H", "2i", 0.3667, 0.4662, 0.7651], ["H", "2i", 0.4137, 0.9202, 0.4138], ["H", "2i", 0.454, 0.0873, 0.3263], ["H", "2i", 0.4269, 0.425, 0.0819], ["H", "2i", 0.4696, 0.7545, 0.3015], ["H", "2i", 0.4523, 0.8758, 0.877], ["O", "2i", 0.1961, 0.362, 0.4996], ["O", "2i", 0.2201, 0.8794, 0.0311], ["O", "2i", 0.3316, 0.6661, 0.6399]], "relaxed_in": "r²SCAN+rVV10", "starting_structure": "a measured one from the Crystallography Open Database"}, "ground_state": {"method": "r²SCAN+rVV10", "program": "dft", "energy_above_hull_meV_per_atom": 110, "magnetic_order": "none"}, "notes_on_the_results": {"notes": ["Without the coupling, neither edge is a threefold level that lies clear of the other bands, so no split-off energy is given.", "The remaining notes are on the crystal's structure and ground state.", "Its volume ends 8% smaller than in the measured structure from which it began. The calculation leaves out thermal and zero-point expansion."]}, "run_times": {"this_property": ["r²SCAN single point, 2 runs (72 atoms): 12 s (16 k-points) and 13 s (84 k-points) on 16 vCPUs (AMD EPYC).", "r²SCAN single point with band energies, 3 runs (72 atoms, 16 k-points): from 13 s (bands at 15 k-points) to 25 s (bands at 85 k-points) on 16 vCPUs (AMD EPYC), summing to 55 s.", "r²SCAN+SOC single point with band energies (72 atoms, 16 k-points, with a search for the band edges over many further k-points): 30 s on 16 vCPUs (Intel Xeon).", "Together these used 29 vCPU-minutes."]}}